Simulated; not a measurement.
{"series": "Capture at the levels of Ba_Hf–La_Hf in monoclinic HfO₂", "what_changes": "the charge", "about": "These values are gathered from the members' own records, and the series may have further members that aren't given here. A pair of members is compared in the methods that have both. The methods disagree on it if two put it in opposite orders, each by more than any stated margin, and it's otherwise too close to tell if one is within that margin. Signs are counted likewise. A percentage is null where the mean size is within the margin. Agreement between methods doesn't show that they're right.", "quantities": [{"quantity": "the level above the valence band, in eV", "methods_and_checks": ["DFT, in supercells of 120 to 224 sites, with the screened hybrid HSE06, r²SCAN with 1/ε∞ of exact exchange (DD-r²SCAN), the middle-range hybrid HISS and plain r²SCAN. Each has its own band edges and its own curves, along the line between the two charges' minima. A small v is a vacancy. HSE06's levels passed their lab check, missing 55 measured ones, mostly in Si, Ge and GaN, by 0.13 eV on average (10% of the gap), while HISS's and r²SCAN's failed it. HSE06's differences within a host missed by 0.14 eV, nearly their own mean size, its only three in oxides were about 0.4 eV too shallow, and no gate oxide or silicon nitride was checked."], "members": [{"member": "(0/-1)", "note": "Its own record has further notes. The search for starts, in HSE06 or r²SCAN, met a state well under its own lowest Ba_Hf–La_Hf(0), at this charge or another, in which the host had rearranged further or another defect had formed. That state wasn't taken as a start.", "DD-r²SCAN": 1.36, "HISS": 1.38, "r²SCAN": 0.29}, {"member": "(-1/-2)", "note": "-2 is never the stable charge. Its own record has further notes.", "HSE06": 1.86, "DD-r²SCAN": 2.17, "HISS": 2.47, "r²SCAN": 0.91}, {"member": "(-2/-3)", "note": "-2 is never the stable charge. Its own record has further notes.", "HSE06": 1.69, "DD-r²SCAN": 2.17, "HISS": 2.16, "r²SCAN": 1.03}]}, {"quantity": "the mean of the two charges' relaxation energies, in eV", "methods_and_checks": ["DFT, in supercells of 120 to 224 sites, with the screened hybrid HSE06, r²SCAN with 1/ε∞ of exact exchange (DD-r²SCAN), the middle-range hybrid HISS and plain r²SCAN. Each has its own band edges and its own curves, along the line between the two charges' minima. A small v is a vacancy. These missed their lab check: 20 in HSE06, mostly in GaN, were too large by 0.17 eV on average (53% of their mean), as an offset and not a factor, though changes within a host were good to 28%."], "members": [{"member": "(0/-1)", "note": "Its own record has further notes. HSE06's, DD-r²SCAN's and r²SCAN's rest on an extended curve.", "HSE06": 1.26, "DD-r²SCAN": 1.34, "HISS": 1.42}, {"member": "(-1/-2)", "note": "-2 is never the stable charge. Its own record has further notes. In r²SCAN the relaxation energy of Ba_Hf–La_Hf(-1) is from a calculated point that the curves leave out, where the carrier has partly spread.", "HSE06": 3.08, "DD-r²SCAN": 3.22, "HISS": 3.58}, {"member": "(-2/-3)", "note": "-2 is never the stable charge. Its own record has further notes.", "HSE06": 1.4, "DD-r²SCAN": 1.5, "HISS": 1.59}]}, {"quantity": "the classical barrier to capturing an electron, in eV, where the level is in the gap and the curves give one under 2.5", "methods_and_checks": ["DFT, in supercells of 120 to 224 sites, with the screened hybrid HSE06, r²SCAN with 1/ε∞ of exact exchange (DD-r²SCAN), the middle-range hybrid HISS and plain r²SCAN. Each has its own band edges and its own curves, along the line between the two charges' minima. A small v is a vacancy. These missed their lab check: half of 16 in HSE06 were 0.12 to 2.3 eV where the measured activation energy is under 0.09, so a high one doesn't show that the real capture is slow."], "members": [{"member": "(0/-1)", "note": "Its own record has further notes. r²SCAN's rests on an extended curve."}, {"member": "(-1/-2)", "note": "-2 is never the stable charge. Its own record has further notes. DD-r²SCAN's and HISS's rest on an extended curve.", "HSE06": 0.0, "DD-r²SCAN": 0.01, "HISS": 0.01, "r²SCAN": 0.0}, {"member": "(-2/-3)", "note": "-2 is never the stable charge. Its own record has further notes."}]}, {"quantity": "the classical barrier to capturing a hole, in eV, where the level is in the gap and the curves give one under 2.5", "methods_and_checks": ["DFT, in supercells of 120 to 224 sites, with the screened hybrid HSE06, r²SCAN with 1/ε∞ of exact exchange (DD-r²SCAN), the middle-range hybrid HISS and plain r²SCAN. Each has its own band edges and its own curves, along the line between the two charges' minima. A small v is a vacancy. These missed their lab check: half of 16 in HSE06 were 0.12 to 2.3 eV where the measured activation energy is under 0.09, so a high one doesn't show that the real capture is slow."], "members": [{"member": "(0/-1)", "note": "Its own record has further notes. HSE06's, DD-r²SCAN's and r²SCAN's rest on an extended curve.", "HSE06": 0.01, "DD-r²SCAN": 0.0, "HISS": 0.0, "r²SCAN": 0.07}, {"member": "(-1/-2)", "note": "-2 is never the stable charge. Its own record has further notes.", "HSE06": 0.04, "DD-r²SCAN": 0.01, "HISS": 0.02}, {"member": "(-2/-3)", "note": "-2 is never the stable charge. Its own record has further notes. HSE06's, HISS's and r²SCAN's rest on an extended curve.", "r²SCAN": 0.05}]}]}